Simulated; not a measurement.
{"formula": "SrAg6Al4", "space_group": "P-6m2", "property": "Bader charges", "method": {"name": "r²SCAN, with Bader's analysis of the density", "program": "our DFT code", "known_error": "In our tests on over 100 crystals, our DFT code's and VASP's mean charges of an element differed by 0.01 e in the median, and by about 0.3 e at most, in perchlorates, where our DFT code's match a calculation with all the electrons."}, "notes": ["Sites are numbered by element in the order of the structure's list, and are given only where an element's atoms differ by 0.05 e or more.", "A Bader charge is not an oxidation state: in a salt it's usually smaller, and in an alloy it also counts how the atoms share the space.", "Our own script averages the atoms' charges, and gives any maximum of the density on a bond between two like atoms of a non-metal or metalloid to those atoms.", "Electrons between the atoms, as in an electride, count as an atom's unless the density has a maximum there."], "structure": {"cell": {"a": 7.437, "c": 4.377}, "sites": [["Sr", "1a", 0, 0, 0], ["Ag", "3j", 0.5351, 0.4649, 0], ["Ag", "3k", 0.2039, 0.7961, 0.5], ["Al", "1c", "1/3", "2/3", 0], ["Al", "3k", 0.7952, 0.2048, 0.5]], "relaxed_in": "r²SCAN", "starting_structure": "a calculated one from the Alexandria database"}, "values": {"mean_charges_e": {"Sr": 1.39, "Ag": -0.85, "Al": 0.93}, "charges_of_unlike_sites_e": {"Al1": 1.25, "Al2": 0.82}, "mean_basin_volumes_Å3": {"Sr": 19.4, "Ag": 23.1, "Al": 12.9}}, "ground_state": {"method": "r²SCAN", "program": "our DFT code", "energy_above_hull_meV_per_atom": 60, "magnetic_order": "none"}, "run_times": {"this_property": ["Our DFT code, r²SCAN single point with Bader charges (11 atoms, 539 k-points): 36 s on 4 vCPUs (AMD EPYC)."]}}